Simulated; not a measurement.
{"series": "added X (13.7 per nm², or 1 for each (1×1) cell of the unreconstructed face), on bare Au(111)", "what_changes": "the halogen X", "about": "These values are gathered from the members' own records, and the series may have further members that aren't given here. A pair of members is compared in the methods that have both. The methods disagree on it if two put it in opposite orders, each by more than any stated margin, and it's otherwise too close to tell if one is within that margin. Signs are counted likewise. A percentage is null where the mean size is within the margin. Agreement between methods doesn't show that they're right.", "quantities": [{"quantity": "the mean energy of 1/2 X₂(g) → X(surface), in eV", "methods_and_checks": ["r²SCAN+rVV10, on the lowest structures that a search on learned potentials and DFT's relaxations found. A mean or a change counts from the starting surface. RPBE and rev-vdW-DF2 are single points on the r²SCAN+rVV10 structures and lattice, and of those only rev-vdW-DF2 has dispersion. The cell keeps the untreated lattice, so a modified layer can be strained. Energies have no zero-point, thermal or spin–orbit terms, and none is a barrier. Against measurements, r²SCAN+rVV10 overbound atoms on metals by a mean 12% of their bonds (28% for halogens), where RPBE erred by 5%, and its shifts of levels were off by 38%. Both missed our marks."], "members": [{"member": "F", "note": "Back bonds broken in the cell: 19. Added atoms that lie beneath a neighbour: 1. Atoms other than H, N, O, S and halogens that lie over 1.2 Å from the starting places that they best match: 3 Au (up to 2.3 Å; 3 lifted by over 1.5 Å, and at most 2.2). DFT also reached a lower structure, which doesn't count, as AuF₄ had come off it. The lowest that doesn't count lies 0.08 eV a cell below this one (under 1% of the first reaction's size).", "r²SCAN+rVV10": -1.78, "RPBE": -1.3, "rev-vdW-DF2": -1.57}, {"member": "Cl", "note": "Back bonds broken in the cell: 17. Added atoms that lie beneath a neighbour: 4. Atoms other than H, N, O, S and halogens that lie over 1.2 Å from the starting places that they best match: 2 Au (up to 4.8 Å; 2 lifted by over 1.5 Å, and at most 3.8).", "r²SCAN+rVV10": -0.89, "RPBE": -0.35, "rev-vdW-DF2": -0.73}], "agreement": {"margin": 0.03, "all methods": {"on_each_member's_sign": {"agree": 2, "disagree": 0}, "on_each_pair's_order": {"agree": 1, "disagree": 0}}, "RPBE against r²SCAN+rVV10": {"on_each_member's_sign": {"agree": 2, "disagree": 0}, "on_each_pair's_order": {"agree": 1, "disagree": 0}, "mean_difference": 0.51, "mean_absolute_difference_as_percent_of_the_mean_size": 38.2, "mean_absolute_difference_in_changes_between_members_as_percent_of_their_mean_size": 6.7}, "rev-vdW-DF2 against r²SCAN+rVV10": {"on_each_member's_sign": {"agree": 2, "disagree": 0}, "on_each_pair's_order": {"agree": 1, "disagree": 0}, "mean_difference": 0.185, "mean_absolute_difference_as_percent_of_the_mean_size": 13.9, "mean_absolute_difference_in_changes_between_members_as_percent_of_their_mean_size": 5.6}}}, {"quantity": "the change of the work function, in eV", "methods_and_checks": ["r²SCAN+rVV10, on the lowest structures that a search on learned potentials and DFT's relaxations found. A mean or a change counts from the starting surface. RPBE and rev-vdW-DF2 are single points on the r²SCAN+rVV10 structures and lattice, and of those only rev-vdW-DF2 has dispersion. The cell keeps the untreated lattice, so a modified layer can be strained. Energies have no zero-point, thermal or spin–orbit terms, and none is a barrier. Against measurements, r²SCAN+rVV10 overbound atoms on metals by a mean 12% of their bonds (28% for halogens), where RPBE erred by 5%, and its shifts of levels were off by 38%. Both missed our marks. A rebuilt layer's shift of levels depends on the structure that its search ended in, which all the methods share. In 76 such layers a second search moved it by a mean 22% (0.24 eV) in r²SCAN+rVV10, and by up to 2 eV, with a change of sign. It moved 78 plain overlayers' shifts by a mean 4%, and seven of those by 0.05 to 0.5 eV."], "members": [{"member": "F", "r²SCAN+rVV10": 1.98, "RPBE": 1.93, "rev-vdW-DF2": 1.87}, {"member": "Cl", "r²SCAN+rVV10": 2.33, "RPBE": 2.27, "rev-vdW-DF2": 2.04}], "agreement": {"margin": 0.03, "all methods": {"on_each_member's_sign": {"agree": 2, "disagree": 0}, "on_each_pair's_order": {"agree": 1, "disagree": 0}}, "RPBE against r²SCAN+rVV10": {"on_each_member's_sign": {"agree": 2, "disagree": 0}, "on_each_pair's_order": {"agree": 1, "disagree": 0}, "mean_difference": -0.055, "mean_absolute_difference_as_percent_of_the_mean_size": 2.6, "mean_absolute_difference_in_changes_between_members_as_percent_of_their_mean_size": 2.9}, "rev-vdW-DF2 against r²SCAN+rVV10": {"on_each_member's_sign": {"agree": 2, "disagree": 0}, "on_each_pair's_order": {"agree": 1, "disagree": 0}, "mean_difference": -0.2, "mean_absolute_difference_as_percent_of_the_mean_size": 9.3, "mean_absolute_difference_in_changes_between_members_as_percent_of_their_mean_size": 51.4}}}, {"quantity": "the energy to take off AuX(g), in eV", "methods_and_checks": ["r²SCAN+rVV10. Each value is one local removal from the lowest structure that a search found, with ligands from within 5 Å. What stays behind was only relaxed, so a value is an upper bound, and can jump by several eV between members with the atom that was within reach and how well its hole heals. All the methods share those structures, so their agreement doesn't make such a jump a trend in etching. None has been checked against a measurement. RPBE and rev-vdW-DF2 are single points on the r²SCAN+rVV10 structures and lattice, and of those only rev-vdW-DF2 has dispersion. The cell keeps the untreated lattice, so a modified layer can be strained. Energies have no zero-point, thermal or spin–orbit terms, and none is a barrier."], "members": [{"member": "F", "note": "Bonds cut: 2 Au–Au and 2 Au–F. It had 1 of its 1 ligand already.", "r²SCAN+rVV10": 3.4, "RPBE": 1.67, "rev-vdW-DF2": 2.83}, {"member": "Cl", "note": "Bonds cut: 8 Au–Au and 1 Au–Cl. It had 1 of its 1 ligand already.", "r²SCAN+rVV10": 3.14, "RPBE": 0.74, "rev-vdW-DF2": 2.6}], "agreement": {"margin": 0.03, "all methods": {"on_each_member's_sign": {"agree": 2, "disagree": 0}, "on_each_pair's_order": {"agree": 1, "disagree": 0}}, "RPBE against r²SCAN+rVV10": {"on_each_member's_sign": {"agree": 2, "disagree": 0}, "on_each_pair's_order": {"agree": 1, "disagree": 0}, "mean_difference": -2.07, "mean_absolute_difference_as_percent_of_the_mean_size": 63.1, "mean_absolute_difference_in_changes_between_members_as_percent_of_their_mean_size": 257.7}, "rev-vdW-DF2 against r²SCAN+rVV10": {"on_each_member's_sign": {"agree": 2, "disagree": 0}, "on_each_pair's_order": {"agree": 1, "disagree": 0}, "mean_difference": -0.555, "mean_absolute_difference_as_percent_of_the_mean_size": 17.0, "mean_absolute_difference_in_changes_between_members_as_percent_of_their_mean_size": 11.5}}}, {"quantity": "the energy to take off AuX₃(g), in eV", "methods_and_checks": ["r²SCAN+rVV10. Each value is one local removal from the lowest structure that a search found, with ligands from within 5 Å. What stays behind was only relaxed, so a value is an upper bound, and can jump by several eV between members with the atom that was within reach and how well its hole heals. All the methods share those structures, so their agreement doesn't make such a jump a trend in etching. None has been checked against a measurement. RPBE and rev-vdW-DF2 are single points on the r²SCAN+rVV10 structures and lattice, and of those only rev-vdW-DF2 has dispersion. The cell keeps the untreated lattice, so a modified layer can be strained. Energies have no zero-point, thermal or spin–orbit terms, and none is a barrier."], "members": [{"member": "F", "note": "Bonds cut: 1 Au–Au and 1 Au–F. It had 3 of its 3 ligands already.", "r²SCAN+rVV10": 3.17, "RPBE": 1.25, "rev-vdW-DF2": 2.58}, {"member": "Cl", "note": "Bonds cut: 2 Au–Cl. It had 3 of its 3 ligands already.", "r²SCAN+rVV10": 2.14, "RPBE": 0.32, "rev-vdW-DF2": 1.83}], "agreement": {"margin": 0.03, "all methods": {"on_each_member's_sign": {"agree": 2, "disagree": 0}, "on_each_pair's_order": {"agree": 1, "disagree": 0}}, "RPBE against r²SCAN+rVV10": {"on_each_member's_sign": {"agree": 2, "disagree": 0}, "on_each_pair's_order": {"agree": 1, "disagree": 0}, "mean_difference": -1.87, "mean_absolute_difference_as_percent_of_the_mean_size": 70.4, "mean_absolute_difference_in_changes_between_members_as_percent_of_their_mean_size": 9.7}, "rev-vdW-DF2 against r²SCAN+rVV10": {"on_each_member's_sign": {"agree": 2, "disagree": 0}, "on_each_pair's_order": {"agree": 1, "disagree": 0}, "mean_difference": -0.45, "mean_absolute_difference_as_percent_of_the_mean_size": 16.9, "mean_absolute_difference_in_changes_between_members_as_percent_of_their_mean_size": 27.2}}}]}